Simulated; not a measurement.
{"formula": "CeSc2Br6", "space_group": "C2/m", "property": "relaxed structure and formation energy", "method": {"name": "r²SCAN+rVV10", "program": "dft", "known_error": "On layered crystals in our tests, it missed measured formation enthalpies by 0.08 eV per atom and volumes by 1.9% on average. Its competing phases and elements may have used any of our builds. Put on one zero, their energies agreed within 0.13 meV per atom in nine of ten, but about one magnetic run in fifty ended in another state."}, "notes": ["A learned potential took the relaxation's first steps, and DFT finished it. No distortion of lower symmetry was looked for, except any that an order of spins or orbitals brings, so the crystal may be unstable against one.", "The hull is built from a list of measured and predicted phases of these elements, in the same method. Most of those were relaxed by a learned potential and then loosely by DFT, which in a few left the potential's cell as it was.", "In our tests the cohesive energies of 22 transition metals missed by 0.4 eV per atom on average, and a compound carries its elements' errors in proportion.", "A label such as Br1 counts that element's sites, in the structure's order.", "The formation energy is relative to fcc Ce, hcp Sc (ferromagnetic in r²SCAN+rVV10, unlike the real metal; the moments lower that metal by about 40 meV per Sc atom) and solid Br₂.", "Our list of phases has no other structure of this formula, so none was compared.", "r²SCAN leaves the 4f electron of trivalent Ce at the Fermi level, which can make an insulator a metal. A partly filled 4f shell has several states in r²SCAN, and a calculation can end in one that is up to 0.1 eV per atom above the lowest.", "Its gap is called direct or indirect in the zone of the magnetic cell, which is twice as large as the crystal's primitive cell and folds its bands.", "Beside the open 4f shell of trivalent Ce, Eu or Yb, the gap in r²SCAN+rVV10 usually opens at the 4f levels, and was 4 to 8 times too narrow in our tests on five oxides.", "r²SCAN+rVV10 can choose the wrong magnetic order, or give one to a crystal that really has none.", "The moment on Ce is the spin alone, without the orbital moment, which opposes the spin and is usually larger."], "structure": {"cell": {"a": 13.868, "b": 3.809, "c": 11.053, "beta": 118.25}, "sites": [["Ce", "2a", 0, 0, 0], ["Sc", "4i", 0.3463, 0, 0.6893], ["Br", "4i", 0.0006, 0, 0.2741], ["Br", "4i", 0.3162, 0, 0.4171], ["Br", "4i", 0.3105, 0, 0.9083]], "relaxed_in": "r²SCAN+rVV10", "before_relaxation": {"source": "a calculated one from the Alexandria database", "space_group": "C2/m", "cell": {"a": 15.082, "b": 3.84, "c": 11.571, "beta": 120.82}, "sites": [["Ce", "2a", 0, 0, 0], ["Sc", "4i", 0.3443, 0, 0.6875], ["Br", "4i", 0.012, 0, 0.2678], ["Br", "4i", 0.3095, 0, 0.4203], ["Br", "4i", 0.3223, 0, 0.9057]]}}, "values": {"formation_energy_eV_per_atom": -1.804, "energy_above_hull_meV_per_atom": 68, "cohesive_energy_eV_per_atom": 4.21, "band_gap_eV": 0.25, "gap_is_direct": true, "least_direct_gap_eV": 0.25, "density_g_per_cm3": 4.58, "volume_Å3_per_atom": 28.58, "magnetic_order": "antiferromagnetic", "kind_of_order_is_decided_in_this_method": true, "net_moment_μB_per_formula_unit": 0.0, "dimensions_of_bonding": 2, "is_polar": false, "nearest_neighbours_Å": {"Sc–Br": 2.69, "Ce–Br": 3.01}, "neighbours": {"Ce": "6 Br (4 at 3.01 and 2 at 3.03 Å), 4 Sc at 3.61 Å and 2 Ce at 3.81 Å [CeBr₆ octahedron, angles 79 to 101°]", "Sc": "6 Br at 2.69 to 2.84 Å and 2 Ce at 3.61 Å [ScBr₆ octahedron, angles 82 to 109°]", "Br1": "2 Sc at 2.74 Å (88° apart) and 1 Ce at 3.03 Å", "Br2": "3 Sc (2 at 2.75 and 1 at 2.84 Å)", "Br3": "1 Sc at 2.69 Å and 2 Ce at 3.01 Å"}, "shortest_distances_of_other_pairs_Å": {"Sc–Sc": 3.81}, "lowest_mixture_of_other_formulas": [{"formula": "Sc2Br3", "space_group": "C2/m", "share_of_atoms": 0.556, "formation_energy_eV_per_atom": -1.622, "structure_is_from": "Alexandria"}, {"formula": "CeBr3", "space_group": "P6_3/m", "share_of_atoms": 0.444, "formation_energy_eV_per_atom": -2.185, "structure_is_from": "the Materials Project"}], "energy_above_that_mixture_meV_per_atom": 68}, "notes_on_the_results": {"notes": ["Through its 6 Br, Ce shares edges with 2 Ce and 4 Sc. Through its 6 Br, Sc shares edges with 2 Ce and 4 Sc.", "The strongest bonds, judged by their lengths, form layers, and the shortest contact between those is Br–Br at 3.71 Å."]}, "run_times": {"relaxation_and_ground_state": ["The learned potential PET-MAD, first guess at the structure, which DFT may not use (9 atoms): 10 s on 4 vCPUs (AMD EPYC).", "r²SCAN+rVV10 single point, 2 runs (9 atoms): 18 s (108 k-points, light settings) and 22 s (36 k-points, spin-polarised) on 4 vCPUs (Intel Xeon).", "r²SCAN+rVV10 single point, 24 runs (spin-polarised, light settings): from 4 s (9 atoms, 120 k-points) to 54 s (18 atoms, 60 k-points) on 16 vCPUs, summing to 7.6 min.", "r²SCAN+rVV10 relaxation, 3 runs (spin-polarised): from 34 s (9 atoms, 400 k-points, 2 steps) to 70 s (18 atoms, 200 k-points, 4 steps) on 16 vCPUs (Intel Xeon), summing to 2.5 min.", "r²SCAN+rVV10 single point, 5 runs (spin-polarised, light settings): from 54 s (18 atoms, 60 k-points) to 12 min (36 atoms, 40 k-points) on 16 vCPUs (Intel Xeon), summing to 18 min.", "r²SCAN+rVV10 single point with band energies, 2 runs (18 atoms, 200 k-points, spin-polarised): 37 s (bands at 35 k-points) and 1.8 min (bands at 100 k-points) on 16 vCPUs (Intel Xeon).", "Together these used 8.1 vCPU-hours."]}}